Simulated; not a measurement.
{"formula": "BaZrF6", "space_group": "P2_1/c", "property": "dielectric response", "method": {"name": "r²SCAN perturbation theory, at 0 K", "program": "dft", "known_error": "In our tests against measurements, in r²SCAN, electronic permittivities under 5, in transition metals' compounds, were typically 10% off (4 crystals), and static ones under 20 were 4% off (85, mostly measured at room temperature)."}, "notes": ["The indices and the reflectance, at normal incidence, hold well below the gap and above the vibrations, and the polarisability is by Clausius and Mossotti's relation. A single permittivity is a mean over directions, and the single index and the reflectance follow from the mean electronic permittivity. The principal indices are listed lowest first, and the birefringence is their spread.", "Tensors have x along a and y in the plane of a and b, and a Born tensor is that of the atom at its site's listed position, with a row for each direction of the field. An element's sites are numbered in the structure's order.", "The listed frequencies are harmonic, at Γ and transverse, with each degenerate set given once. Stability away from Γ wasn't calculated.", "The remaining notes are on the crystal's structure and ground state.", "The gap of a halide in r²SCAN is typically 25 to 35% too narrow, by our tests."], "structure": {"cell": {"a": 6.527, "b": 9.502, "c": 9.199, "beta": 127.25}, "sites": [["Ba", "4e", 0.0892, 0.181, 0.3618], ["Zr", "4e", 0.3802, 0.5362, 0.6355], ["F", "4e", 0.0485, 0.0316, 0.8855], ["F", "4e", 0.1803, 0.719, 0.5302], ["F", "4e", 0.228, 0.04, 0.6777], ["F", "4e", 0.3371, 0.1551, 0.2106], ["F", "4e", 0.426, 0.6041, 0.8595], ["F", "4e", 0.483, 0.6234, 0.4707]], "relaxed_in": "r²SCAN", "starting_structure": "a measured one from the Crystallography Open Database"}, "values": {"static_permittivity": 11.1, "electronic_permittivity": 2.49, "ionic_permittivity": 8.65, "refractive_index": 1.58, "principal_refractive_indices": [1.564, 1.58, 1.59], "birefringence": 0.026, "reflectance_below_the_gap": 0.05, "electronic_polarisability_Å3_per_formula_unit": 8.99, "static_permittivity_tensor": [[12.4, 0, 0.9], [0, 10.7, 0], [0.9, 0, 10.3]], "electronic_permittivity_tensor": [[2.5, 0, -0.01], [0, 2.45, 0], [-0.01, 0, 2.53]], "born_charges_e": [{"site": "Ba", "mean": 2.74, "tensor": [[2.72, -0.01, -0.04], [-0.22, 2.67, 0.35], [-0.05, 0.29, 2.83]]}, {"site": "Zr", "mean": 4.53, "tensor": [[4.64, -0.05, -0.02], [-0.03, 4.27, 0.09], [0.01, 0.04, 4.68]]}, {"site": "F1", "mean": -1.23, "tensor": [[-1.18, 0.12, -0.31], [0.12, -1.11, 0.1], [-0.31, 0.12, -1.41]]}, {"site": "F2", "mean": -1.2, "tensor": [[-1.13, 0.48, -0.05], [0.46, -1.45, 0.21], [-0.04, 0.25, -1.03]]}, {"site": "F3", "mean": -1.22, "tensor": [[-1.37, -0.16, -0.46], [-0.13, -0.89, 0.11], [-0.48, 0.1, -1.4]]}, {"site": "F4", "mean": -1.21, "tensor": [[-1.09, 0.36, 0.25], [0.37, -1.62, -0.26], [0.25, -0.28, -0.91]]}, {"site": "F5", "mean": -1.18, "tensor": [[-1.0, 0.08, 0.19], [0.1, -0.86, -0.42], [0.2, -0.38, -1.68]]}, {"site": "F6", "mean": -1.23, "tensor": [[-1.59, -0.01, 0.43], [0, -1.01, -0.05], [0.42, -0.03, -1.07]]}], "infrared_active_frequencies_cm-1": [33, 72, 74, 84, 96, 97, 106, 107, 110, 124, 130, 131, 142, 153, 159, 175, 178, 198, 216, 222, 230, 259, 259, 262, 265, 285, 298, 316, 317, 328, 334, 338, 343, 372, 378, 412, 426, 437, 441, 470, 477, 493, 548, 549, 553], "permittivity_that_each_adds": [0.77, 0.0, 0.24, 0.41, 0.64, 0.7, 1.47, 0.01, 0.04, 0.07, 1.87, 0.03, 0.21, 0.05, 0.04, 0.11, 0.01, 0.0, 0.01, 0.09, 0.05, 0.12, 0.07, 0.06, 0.28, 0.15, 0.04, 0.07, 0.02, 0.05, 0.0, 0.0, 0.02, 0.0, 0.08, 0.01, 0.0, 0.26, 0.01, 0.26, 0.29, 0.01, 0.0, 0.0, 0.01], "other_optical_frequencies_cm-1": [62, 69, 75, 86, 89, 92, 97, 104, 108, 127, 151, 151, 159, 161, 167, 174, 182, 187, 191, 214, 219, 222, 237, 239, 248, 249, 260, 271, 287, 301, 304, 313, 334, 336, 381, 388, 420, 421, 433, 437, 453, 466, 473, 474, 480, 503, 556, 567], "highest_polar_longitudinal_frequency_cm-1": 586}, "ground_state": {"method": "r²SCAN", "program": "dft", "energy_above_hull_meV_per_atom": 0, "magnetic_order": "none"}, "notes_on_the_results": {"notes": ["Of the 8.65 that the ions add to the mean permittivity, 1.87 comes from the vibration at 130 cm⁻¹ (kinetic energy 71% F and 21% Ba), 1.47 from that at 106 cm⁻¹ (55% F and 39% Ba) and 0.77 from that at 33 cm⁻¹ (46% Ba, 30% F and 24% Zr). The polar vibrations' mean frequency, weighted by what each adds and taken over inverse squares, is 83 cm⁻¹.", "The lowest optical vibration's kinetic energy is 46% Ba, 30% F and 24% Zr, and the highest one's 88% F and 12% Zr.", "The structure's symmetry forbids piezoelectricity."]}, "run_times": {"this_property": ["r²SCAN DFPT Γ-point phonons, permittivity and Born charges with their ground state (32 atoms, 24 k-points, further k-points of its own for the field's response): 93 s on 16 vCPUs (AMD EPYC)."]}}